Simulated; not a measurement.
{"formula": "BaSrAg10", "space_group": "Pmmm", "property": "Bader charges", "method": {"name": "r²SCAN, with Bader's analysis of the density", "program": "our DFT code", "known_error": "In our tests on over 100 crystals, our DFT code's and VASP's mean charges of an element differed by 0.01 e in the median, and by about 0.3 e at most, in perchlorates, where our DFT code's match a calculation with all the electrons."}, "notes": ["A Bader charge is not an oxidation state: in a salt it's usually smaller, and in an alloy it also counts how the atoms share the space.", "Our own script averages the atoms' charges, and gives any maximum of the density on a bond between two like atoms of a non-metal or metalloid to those atoms.", "Electrons between the atoms, as in an electride, count as an atom's unless the density has a maximum there."], "structure": {"cell": {"a": 4.613, "b": 5.768, "c": 9.981}, "sites": [["Ba", "1a", 0, 0, 0], ["Sr", "1g", 0, 0.5, 0.5], ["Ag", "1d", 0.5, 0, 0.5], ["Ag", "1f", 0.5, 0.5, 0], ["Ag", "2q", 0, 0, 0.3383], ["Ag", "2r", 0, 0.5, 0.1721], ["Ag", "4v", 0.5, 0.2524, 0.2545]], "relaxed_in": "r²SCAN", "starting_structure": "a calculated one from the Alexandria database"}, "values": {"mean_charges_e": {"Ba": 1.3, "Sr": 1.44, "Ag": -0.27}, "mean_basin_volumes_Å3": {"Ba": 27.0, "Sr": 20.3, "Ag": 21.8}}, "ground_state": {"method": "r²SCAN", "program": "our DFT code", "energy_above_hull_meV_per_atom": 0, "magnetic_order": "none"}, "run_times": {"this_property": ["Our DFT code, r²SCAN single point with Bader charges (12 atoms, 336 k-points): 29 s on 16 vCPUs (Intel Xeon)."]}}